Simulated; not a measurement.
{"subject": "Diffusion of one Ag adatom on Fe(100)", "series": ["Adatoms on Fe(100), in which the adatom changes", "Ag adatoms on metals' bcc (100) faces, in which the substrate's metal changes"], "method": {"RPBE": "Plane-wave PAW in the DFT code, with a cutoff of 420 eV (the middle of a smooth one), 3 × 3 k-points centred on Γ, Gaussian smearing of 0.15 eV extrapolated to zero, and a dipole correction. Spin is collinear, with a free moment. Each site and saddle is converged to 0.03 eV/Å on DFT's own forces, and each saddle's DFT curvature along its path is negative or nearly zero, unless a doubt says otherwise. Forces had an SCF tolerance of 1e-6 eV an atom, which is looser than the default. Each energy had the default, and the program's search for lower electronic states. In a magnetic slab that search keeps the order of the slab's moments.", "r²SCAN+rVV10": "Converged in the same way at its own lattice constant (-0.2%), with a cutoff of 510 eV. Its points began at RPBE's, and it had no search of its own for other sites or paths.", "search": "The learned potential PET-OMat-S v1.0.0, corrected to this case's 18 RPBE points, proposed the structures. From 5 unlike places it found 1 site and traced 1 path between sites, and 2 exchanges with one surface atom, of which DFT followed the lowest if it came within about 0.6 eV of the hops. Every energy here is DFT's, but which sites a saddle joins, and the stability of each point in other directions, rest on that corrected potential.", "left_out": "The energies have no zero-point or thermal part, and no spin–orbit coupling. The cell is neutral, and the surface has no defects but those named."}, "known_errors": ["Against 87 measured barriers on flat faces, mostly of metals, r²SCAN+rVV10's median error is 26% (0.08 eV), more often too high than too low, which misses our mark of 20%. Between cases that share an adatom or a substrate and differ by over 0.1 eV, it has the right order in 169 of 186 pairs, with a mean error of 47% of the mean difference. The measurements have errors too, and those of different laboratories sometimes differ severalfold. On the 67 that all three have, the median errors are 25% in r²SCAN+rVV10, 26% in PBEsol and 19% in RPBE.", "Against 26 measured adsorption energies of metal atoms, nearly all on metals, r²SCAN+rVV10's median error is 26% (0.53 eV; always guessing the measured median gives 15%), and it binds too strongly in 21. That misses our mark of 10%.", "A harder search from other starts, begun on another potential, was made for 24 random cases of this sort. It changed none of 31 barriers by over 0.03 eV, and 2 more had a value in only one of the searches. Rearranged structures are only met by chance, and it met one over 0.1 eV below the usual search's lowest in 1 of those cases. In one its lowest site was 1.6 eV (20%) higher.", "In 15 random cases on flat metals, two more layers with a finer k-mesh and more vacuum changed barriers by a mean of 0.01 eV (2% of their mean size) and at most 0.03 eV, and adsorption energies by a mean of 0.04 eV (1% or less of their mean size) and at most 0.14 eV. In 1 case the larger cell gave no barrier. In one more the two cells' lowest sites were unlike structures, 2.8 eV apart.", "In 11 random cases on flat metals, a wider cell changed barriers by a mean of 0.01 eV (3% of their mean size) and at most 0.07 eV, and adsorption energies by a mean of 0.04 eV (1% of their mean size) and at most 0.11 eV. In one more the two cells' lowest sites were unlike structures, 1.1 eV apart."], "meanings": "An adsorption energy is from the clean slab and the free atom, and is negative where the atom binds. A barrier for hopping is the highest saddle on the lowest route that was found from the adatom's lowest site to a copy of it, less that site's energy. A structure counts as rearranged, and not as a site, if an atom of the slab has left its place, or if the adatom lies over 2 Å below where it would touch the slab from above (by covalent radii). In an exchange the adatom takes a surface atom's place, and that atom becomes the adatom. Its barrier also counts from the lowest site.", "energies_eV": {"barrier for hopping, in the easiest direction": {"RPBE": 0.348, "r²SCAN+rVV10": 0.471}, "barrier for exchange with a surface atom": {"RPBE": 0.867, "r²SCAN+rVV10": 1.046}, "adsorption energy": {"RPBE": -2.091, "r²SCAN+rVV10": -2.853}}, "rates_per_second": {"about": "At 25, 100, 250 and 400 °C, for crossing one copy of that saddle from the site that its barrier counts from, by transition-state theory with no tunnelling or recrossing. Every method takes RPBE's prefactors, which treat the adatom alone, on a held slab, as a quantum harmonic oscillator. The prefactors haven't been checked against measurements, and an error of 0.1 eV in a barrier changes a rate 49-fold at 25 °C and 5.6-fold at 400 °C.", "hopping, in the easiest direction": {"prefactor": "1.8e12, 1.8e12, 1.8e12, 1.8e12 (from vibrations of 1.9, 1.9 and 3.1 THz at the site, and 1.9 and 3.2 THz across the saddle)", "RPBE": "2.3e6, 3.5e7, 7.8e8, 4.3e9", "r²SCAN+rVV10": "1.9e4, 7.6e5, 5.1e7, 5.2e8"}, "exchange with a surface atom": {"prefactor": "1.8e12, 1.8e12, 1.8e12, 1.8e12 (assumed to be that for hopping in the easiest direction, so these rates may be tenfold off or more)", "RPBE": "3.9e-3, 3.4e0, 7.8e3, 5.6e5", "r²SCAN+rVV10": "3.7e-6, 1.3e-2, 1.5e2, 2.6e4"}}, "routes_in_RPBE": {"barrier for hopping, in the easiest direction": "Routes of this height span the whole plane. On the corrected potential one of them has 1 move, of 2.9 Å, and advances by (0.0, -2.9) Å.", "barrier for exchange with a surface atom": "On the corrected potential the Fe atom that is pushed out ends 4.2 Å from where the adatom was."}, "sites_and_saddles_in_RPBE": {"lowest site": {"place": "a fourfold hollow", "nearest_neighbours_A": "3 Fe at 2.75, 1 Fe at 2.76", "height_over_the_clean_slab's_outermost_atom_A": 1.99, "most_displaced_atom_of_the_slab": "Fe, by 0.08 Å", "adatom's_Bader_charge_e": -0.28, "adatom's_Hirshfeld_moment_muB_along_the_top_layer's": 0.09, "change_in_the_work_function_eV": -0.01, "atoms_around_the_adatom_A": "Ag 0.00 0.00 0.00; Fe 1.38 -1.38 -1.94; Fe -1.38 -1.38 -1.94; Fe 1.38 1.38 -1.94; Fe -1.38 1.38 -1.94; Fe 0.00 0.00 -3.45"}, "saddle of the hop": {"energy_over_the_lowest_site_eV": 0.348, "place": "a bridge", "nearest_neighbours_A": "2 Fe at 2.63", "height_over_the_clean_slab's_outermost_atom_A": 2.24, "most_displaced_atom_of_the_slab": "Fe, by 0.12 Å", "adatom's_Bader_charge_e": -0.24, "adatom's_Hirshfeld_moment_muB_along_the_top_layer's": 0.02, "change_in_the_work_function_eV": -0.02, "adatom's_rough_share_of_the_motion_along_the_path": 0.97, "atoms_around_the_adatom_A": "Ag 0.00 0.00 0.00; Fe -1.41 0.00 -2.22; Fe 1.41 0.00 -2.22; Fe -1.40 -2.75 -2.21; Fe -1.40 2.75 -2.21; Fe 1.40 2.75 -2.21; Fe 1.40 -2.75 -2.21; Fe 0.00 -1.42 -3.71; Fe 0.00 1.42 -3.71"}, "saddle of the exchange": {"energy_over_the_lowest_site_eV": 0.867, "nearest_neighbours_A": "2 Fe at 2.65, 1 Fe at 2.66, 1 Fe at 2.72, 1 Fe at 3.06", "height_over_the_clean_slab's_outermost_atom_A": 1.2, "most_displaced_atom_of_the_slab": "Fe, by 1.71 Å, with its neighbours 2 Fe at 2.39, 1 Fe at 2.42, 1 Fe at 2.56, 1 Ag at 2.65 Å", "adatom's_Bader_charge_e": -0.32, "adatom's_Hirshfeld_moment_muB_along_the_top_layer's": 0.12, "change_in_the_work_function_eV": 0.09, "adatom's_rough_share_of_the_motion_along_the_path": 0.42, "atoms_around_the_adatom_A": "Ag 0.00 0.00 0.00; Fe -1.86 -1.86 -0.33; Fe 2.21 -0.85 -1.20; Fe -0.85 2.21 -1.19; Fe 0.58 0.59 -2.59; Fe 1.99 1.99 -1.19; Fe 0.55 -2.20 -2.53; Fe -2.20 0.55 -2.53; Fe -0.81 -3.83 -1.17; Fe -3.83 -0.81 -1.18; Fe -2.24 -2.24 -2.68"}, "end of the exchange": {"nearest_neighbours_A": "1 Fe at 2.58, 1 Fe at 2.69, 2 Fe at 2.76, 2 Fe at 2.83, 1 Fe at 2.87", "height_over_the_clean_slab's_outermost_atom_A": 0.51, "most_displaced_atom_of_the_slab": "Fe, by 2.64 Å, with its neighbours 1 Fe at 2.33, 2 Fe at 2.44, 1 Ag at 2.58, 1 Fe at 2.77 Å", "place": "in the place of the atom that it pushed out", "adatom's_Bader_charge_e": -0.32, "adatom's_Hirshfeld_moment_muB_along_the_top_layer's": 0.05, "change_in_the_work_function_eV": 0.04, "atoms_around_the_adatom_A": "Ag 0.00 0.00 0.00; Fe -1.71 -1.71 0.89; Fe 1.31 1.31 -1.95; Fe 1.28 -1.54 -1.90; Fe -1.54 1.28 -1.90; Fe -0.12 2.77 -0.52; Fe 2.78 -0.12 -0.52; Fe -1.54 -1.54 -1.87; Fe -0.19 -3.07 -0.45; Fe -3.07 -0.19 -0.45; Fe -0.13 -0.13 -3.43; Fe 2.71 2.71 -0.54; Fe -2.98 2.70 -0.53; Fe 2.70 -2.98 -0.53"}}, "clean_surface": {"work_function_eV": {"RPBE": 3.71, "r²SCAN+rVV10": 3.82}, "top_layer's_d_band_centre_from_the_Fermi_level_eV": {"RPBE": {"Fe": -1.15}}, "largest_Hirshfeld_moment_of_an_atom_muB": {"RPBE": 3.12, "r²SCAN+rVV10": 3.29}}, "free_atom": {"moment_muB": {"RPBE": 1.0, "r²SCAN+rVV10": 1.0}}, "run_times": ["r²SCAN+rVV10 relaxation of a bulk metal in the DFT code (1 atoms): 10 s on 8 vCPUs (AMD EPYC).", "r²SCAN+rVV10 relaxation of a clean slab (96 atoms): 678 s on 16 vCPUs (AMD EPYC).", "RPBE relaxation of a bulk metal in the DFT code (1 atoms): 7 s on 8 vCPUs (AMD EPYC).", "RPBE relaxation of a clean slab, 2 runs (96 atoms): 72 to 321 s each on 16 vCPUs (AMD EPYC).", "search for sites and paths on the learned potential PET-OMat-S v1.0.0 (97 atoms): 78 s on 8 vCPUs (Intel Xeon).", "RPBE single points that steer the search in the DFT code, 4 runs (97 atoms): 18 to 20 s each on one H100.", "search for sites and paths on the learned potential PET-OMat-S v1.0.0, corrected to the DFT points so far, 3 runs (97 atoms): 129 to 150 s each on 8 vCPUs (AMD EPYC, Intel Xeon).", "RPBE points that settle a minimum, and its search for lower states, in the DFT code, 2 runs (97 atoms): 36 to 45 s each on one H100.", "RPBE points that settle a saddle, and its search for lower states, in the DFT code, 2 runs (97 atoms): 44 to 49 s each on one H100.", "RPBE single point of a clean slab, with the search for lower states, in the DFT code (96 atoms): 370 s on 16 vCPUs (AMD EPYC).", "RPBE states of a free atom in the DFT code (1 atoms): 10 s on 8 vCPUs (AMD EPYC).", "RPBE single points for the adatom's vibrations in the DFT code, 2 runs (97 atoms): 35 to 49 s each on one H100.", "r²SCAN+rVV10 single point of a clean slab, with the search for lower states, in the DFT code (96 atoms): 722 s on 16 vCPUs (AMD EPYC).", "r²SCAN+rVV10 states of a free atom in the DFT code (1 atoms): 31 s on 8 vCPUs (AMD EPYC).", "r²SCAN+rVV10 points that settle a minimum, and its search for lower states, in the DFT code (97 atoms): 59 s on one H100.", "r²SCAN+rVV10 points that settle a saddle, and its search for lower states, in the DFT code, 2 runs (97 atoms): 68 to 84 s each on one H100."]}